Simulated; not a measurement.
{"formula": "Pb5Zr4TiO15", "space_group": "Cm", "property": "point defect", "of": {"defect": "interstitial H"}, "method": {"name": "HSE06 supercell at one k-point, with the atoms held where r²SCAN left them after a search in PBEsol, and corrected for its size", "program": "VASP 6.6.1, with our DFT code for the band gap and the permittivities, and pydefect 0.10.1 for the correction", "known_error": "This sort of defect wasn't checked systematically, but donors' levels deeper than 0.1 eV were 0.3 eV from measured ones on average, and anion vacancies' 0.5 eV."}, "notes": ["Charges from +1 to −1 were calculated, in a supercell of 125 atoms whose images lie 9.3 Å apart. There, at one mean-value k-point, away from Γ, VASP relaxed twelve defect structures with PBEsol, and then, with r²SCAN, the best at each charge that the defect held. A relaxation stops, often at its first step in the second functional, once it is predicted to gain under 4 meV more in the first or 8 meV in the second, and that gain is counted. One that runs out of steps may have up to 50 meV left. The size correction (after Kumagai and Oba) uses a static permittivity of 22 to 62 by axis.", "Only its likeliest places were calculated, so a lower one may have been missed. Only the nearest neighbours are listed, so longer bonds may be left out.", "In such a compound of Pb and Ti, HSE06's gap may be too wide as well as too narrow, and the levels' depths err with it.", "The remaining notes are on the crystal's structure and ground state.", "In a wide-gap oxide of Ti, V, Nb, Ta, Mo or W, the gap in r²SCAN is typically 0 to 15% below the measured edge of absorption, by our tests.", "With spin–orbit coupling a gap in r²SCAN is usually too narrow, so it needn't be nearer the real one than the gap without."], "caution": "Some of these results are doubtful; see the notes after them.", "structure": {"cell": {"a": 5.959, "b": 5.865, "c": 20.567, "beta": 90.74}, "sites": [["Pb", "2a", 0, 0, 0], ["Pb", "2a", 0.0004, 0, 0.204], ["Pb", "2a", -0.0019, 0, 0.7963], ["Pb", "2a", -0.0017, 0, 0.408], ["Pb", "2a", 0.9945, 0, 0.5936], ["Zr", "2a", 0.4425, 0, 0.704], ["Zr", "2a", 0.4457, 0, 0.315], ["Zr", "2a", 0.4443, 0, 0.9077], ["Zr", "2a", 0.4455, 0, 0.1115], ["Ti", "2a", 0.468, 0, 0.5099], ["O", "2a", 0.3956, 0, 0.6049], ["O", "2a", 0.4003, 0, 0.0126], ["O", "2a", 0.4, 0, 0.421], ["O", "2a", 0.3993, 0, 0.8088], ["O", "2a", 0.402, 0, 0.2165], ["O", "4b", 0.1554, 0.2525, 0.5147], ["O", "4b", 0.1613, 0.2368, 0.7122], ["O", "4b", 0.1637, 0.2364, 0.1196], ["O", "4b", 0.1655, 0.2375, 0.3231], ["O", "4b", 0.1624, 0.2363, 0.9157]], "relaxed_in": "r²SCAN", "starting_structure": "a calculated one from the Materials Project"}, "values": {"host_band_gap_eV": 3.99, "stable_charges": null, "transition_levels": [{"charges": "+1/0", "above_valence_band_eV": null, "below_conduction_band_eV": null}, {"charges": "0/-1", "above_valence_band_eV": null, "below_conduction_band_eV": null}]}, "ground_state": {"method": "r²SCAN", "program": "our DFT code", "energy_above_hull_meV_per_atom": 34, "magnetic_order": "none"}, "notes_on_the_results": {"notes": ["VASP then ran HSE06 on four of the defect's structures and on the perfect cell, with the atoms held. Those are the states that were stable in r²SCAN or might become so, and the hybrid hasn't tested any other charge. The valence-band top is the perfect cell's highest level, moved by r²SCAN's step from its k-point to the true top, and the gap of 4.0 eV is HSE06's by our DFT code. These values leave out spin–orbit coupling, which narrows the ground state's gap by 0.20 eV.", "The study in r²SCAN has these doubts. An electron traps itself beside it by 0.86 eV, and in the perfect crystal by 0.76 eV, so the defect hardly binds it, and the energy and levels at a charge of 0 aren't counted. The hybrid ran only on its structures, so a level beside a charge of 0 isn't settled here either.", "As the Fermi level rises through the gap, the defect's charge seems to go from +1 to 0, then −1. (+1/0) isn't settled, and came out 3.24 eV above the valence-band top and 0.76 eV below the conduction-band bottom. (0/−1) isn't settled, and came out 3.38 eV above the valence-band top and 0.62 eV below the conduction-band bottom.", "Counting from the valence-band top, the study from r²SCAN's energies, in the same gap, has (+1/0) at 3.13 eV; (0/−1) at 3.15 eV. That study's energy at a charge of 0 isn't plain r²SCAN's, whose self-interaction tends to spread a carrier. The trapped electron's energy is taken from its orbital, as calculated in the same structure without that carrier. Not all of that study's levels are settled.", "At a charge of +1, it has 1 O at 0.98 Å. At a charge of 0, with one unpaired electron and 89% of the atoms' spin on one Ti, it has 1 O at 0.97 Å. At a charge of −1, it has 1 Pb at 2.00 Å, 1 Zr at 2.02 Å and 2 O at 2.22 to 2.31 Å.", "At a charge of 0, HSE06 leaves a force of 0.7 eV/Å, net of any in the perfect cell, on an atom, so that state might gain up to some tenths of an eV by relaxing. With self-interaction taken out, the study in r²SCAN traps an electron 0.86 eV from the conduction-band bottom, at a charge of 0. Methods can differ by half an eV or more on such a carrier, even on one structure."]}, "run_times": {"this_property": ["Our DFT code, r²SCAN single point (25 atoms, 32 k-points): 38 s on 4 vCPUs (Intel Xeon Platinum 8259CL).", "Our DFT code, HSE06 single point with band energies (25 atoms, 25 k-points, bands at 4 k-points): 3.2 min on 16 vCPUs (AMD EPYC).", "Our DFT code, r²SCAN single point with band energies (25 atoms, 50 k-points, bands at 4 k-points): 32 s on 4 vCPUs (Intel Xeon 6975P-C).", "Our DFT code, r²SCAN DFPT Γ-point phonons, permittivity and Born charges with their ground state (25 atoms, 32 k-points, further k-points of its own for the field's response): 6.8 min on 4 vCPUs (Intel Xeon 6975P-C).", "pydefect, finite-size charge corrections, 23 runs: 2 to 12 s each on 4 vCPUs, summing to 90 s.", "Its runs, timed or not, include those on the perfect crystal, and the semilocal search for the defect's structures."]}}